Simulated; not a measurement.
{"formula": "NaLi3BaB6O12", "space_group": "R-3", "property": "orbital make-up of the electronic states", "method": {"name": "r²SCAN, with Löwdin's projections of the states", "program": "our DFT code", "known_error": "In our tests on 61 crystals, our DFT code and VASP agreed within 0.05 eV on a centre and 1 point on a share nine times in ten, but another choice of orbitals often changes a share by 10 to 60% of itself, and typically moves a centre by 0.1 eV, or by 0.3 for an early metal's d and 0.7 for a metal's p."}, "notes": ["Our DFT code projects the states on free atoms' orbitals, made orthogonal by Löwdin's method, and our own script averages over energy, so counts and shares are approximate.", "A shell's centre is the mean energy of the middle 80% of its filled states, over all its element's atoms, and its marks are the means around their 10% and 90% points. Its count includes its share of the bonds, so a formally empty shell has one too.", "What a shell has below the lowest energy that is counted, as in the 2s bands of N, O and F, is left out, so its count can be short.", "Energies are from the valence-band top, and states are counted down to −12 eV, or −17 for Ba 5p. A shell may have gaps between its marks, so its centre is a mean and needn't be a level. Weight in a distant band can pull a mark far out, and the centre too.", "The shares of the highest filled and the lowest empty state are means over any states that are degenerate with them. Those within 0.3 eV can differ, since a flatter band nearby can outweigh that state.", "The empty d shell of Ba is projected on for the shares, and not for the counts.", "The d shell of Ba is wide enough to take in part of the neighbours' states, so its weight in the filled states can be too high.", "These states are calculated without spin–orbit coupling, which would split Ba 5p.", "The remaining notes are on the crystal's structure and ground state.", "The gap in r²SCAN is typically 20 to 30% too narrow, by our tests."], "caution": "Some of these results are doubtful; see the notes after them.", "structure": {"cell": {"a": 9.433, "c": 18.661}, "sites": [["Na", "6c", 0, 0, 0.1684], ["Li", "18f", 0.0456, 0.2737, 0.0534], ["Ba", "6c", 0, 0, 0.3512], ["B", "18f", 0.0135, 0.6082, 0.4178], ["B", "18f", 0.0229, 0.4949, 0.1617], ["O", "18f", 0.0154, 0.5135, 0.3647], ["O", "18f", 0.0198, 0.7958, 0.5371], ["O", "18f", 0.0368, 0.7976, 0.1193], ["O", "18f", 0.0785, 0.4913, 0.8952]], "relaxed_in": "r²SCAN", "starting_structure": "a calculated one from the Materials Project"}, "values": {"filled_shells": {"Ba 5p": {"electrons_per_atom": 5.9, "centre_eV": -10.48, "lower_mark_eV": -10.5, "upper_mark_eV": -9.9}, "B 2p": {"electrons_per_atom": 1.1, "centre_eV": -4.92, "lower_mark_eV": -7.3, "upper_mark_eV": -2.4}, "O 2p": {"electrons_per_atom": 5.0, "centre_eV": -2.72, "lower_mark_eV": -6.8, "upper_mark_eV": -0.6}}, "shares_within_0.3_eV_of_the_valence_band_top_percent": {"O 2p": 97, "Ba 5d": 1, "B 2p": 1, "the rest": 2}, "shares_within_0.3_eV_of_the_conduction_band_bottom_percent": {"O 2p": 4, "Ba 5d": 3, "B 2p": 1, "the rest": 93}, "shares_of_the_highest_filled_state_percent": {"O 2p": 98, "the rest": 1}, "shares_of_the_lowest_empty_state_percent": {"Ba 5d": 2, "O 2p": 2, "the rest": 97}}, "ground_state": {"method": "r²SCAN", "program": "our DFT code", "energy_above_hull_meV_per_atom": 0, "magnetic_order": "none"}, "notes_on_the_results": {"notes": ["The highest energy at which Ba 5p holds most of the states is −10.44 eV, and the next band begins 1.85 eV above that.", "The rest of the states lies in shells that aren't named, such as most elements' outer s, or in no orbital, as between the atoms. At the conduction-band bottom it is so large that the named shells are a poor description. Most metals' empty p shells aren't projected on, so their neighbours' counts and shares take in part of that weight."]}, "run_times": {"this_property": ["Our DFT code, r²SCAN single point with density of states, 2 runs (46 atoms, 4×4×4 k-mesh, 8×8×8 k-mesh for the density of states): 66 to 67 s each on 16 vCPUs (AMD EPYC).", "Of these, the runs added for the analysis of the shells (methods run: r²SCAN) used 18 vCPU-minutes.", "Of these, the runs added for the analysis of the band edges (methods run: r²SCAN) used 18 vCPU-minutes.", "A calculation may also rest on runs that weren't added for it."]}}